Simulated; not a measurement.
{"formula": "Li2CoW2O8", "space_group": "P-1", "property": "lattice thermal conductivity", "of": {"temperature_K": 300}, "method": {"name": "the phonons' Boltzmann equation with three-phonon, four-phonon and isotope scattering but none by spins, and wave-like tunnelling between branches, on forces from r²SCAN+U", "program": "The DFT code, phono3py 4.13 and FourPhonon 1.3, with our own scripts for the force constants", "known_error": "In our test of r²SCAN near 300 K on 44 crystals that are bonded in three dimensions, it lay typically 13% above single crystals' measured values and 50% above polycrystals', and one in ten was off by a factor of 2. None of those was a metal or a magnet, or held hydrogen."}, "notes": ["The conductivity is a mean over directions, for the perfect lattice as it is at 0 K, whether or not that survives to this temperature.", "The force constants were fitted to the forces in 70 randomly displaced supercells, with Born charges found by perturbation theory with PBEsol+U, on the crystal as relaxed in that, with a U of 3.32 eV on Co and 6.2 eV on W.", "The forces are those of the antiferromagnetic state that was calculated, at 0 K. Heat that the spins carry is left out, and so is their scattering of phonons. That scattering would lower the lattice's part, above all where the spins are disordered. In our test at 300 K, MnF₂, MnO and MnTe, and NiO and Fe₂O₃ with a U, came out at 0.7 to 1.4 times their measured conductivities, but Cr₂O₃ at 3.4 times.", "The strongest bonds set the cubic forces' share, which says little of a loosely held atom.", "The carriers' medians are weighted by the heat that each mode carries, and that of the free path needn't be the product of the other two. These medians follow whichever modes still carry the heat, so more scattering can raise them.", "Branches are counted from the lowest at each wavevector.", "The phonons' mesh has 567 wavevectors, and a listed mode's share of the heat is that of all its equivalent wavevectors together. The modes nearest Γ also stand for the longer waves that the mesh misses, so their shares, and those of the lowest frequencies, depend on the mesh.", "Tunnelling between branches is in the conductivity, and is left out of the shares of the heat and of the medians.", "The heat capacity and the diffusivity too are the vibrations' alone.", "Wavevectors q are in the reciprocal axes of the conventional cell.", "The values leave out spin–orbit coupling.", "The remaining notes are on the crystal's structure and ground state.", "In our tests on oxides, the gap in r²SCAN with a U missed measured ones by 0.5 eV on average, and was about as often too wide as too narrow.", "r²SCAN+U can choose the wrong magnetic order, or give one to a crystal that really has none."], "values": {"conductivity_W_per_m_K": 5.0, "conductivity_by_axis_W_per_m_K": {"a": 5.5, "b": 4.8, "c": 4.4}, "principal_conductivities_W_per_m_K": [4.2, 4.8, 6.1], "isotopically_pure_conductivity_W_per_m_K": 5.1, "conductivity_in_100_nm_grains_W_per_m_K": 3.7, "conductivity_by_axis_within_one_100_nm_grain_W_per_m_K": {"a": 4.0, "b": 3.5, "c": 3.4}, "frequency_below_which_heat_is_carried_in_100_nm_grains_cm-1": {"50%": 76, "90%": 314}, "percent_of_heat_by_the_lowest_three_branches_in_100_nm_grains": 72, "lattice_thermal_diffusivity_mm2_per_s": 1.7, "isochoric_heat_capacity_MJ_per_m3_K": 2.92, "heat_carriers": {"median_free_path_nm": 26, "median_speed_km_per_s": 2.8, "median_lifetime_ps": 8.8, "percent_of_heat_capacity_that_carries_half_the_heat": 1.0}, "frequency_below_which_heat_is_carried_cm-1": {"50%": 64, "90%": 264}, "percent_of_heat_by_frequency_cm-1": {"0 to 50": 37, "50 to 100": 39, "100 to 150": 7, "150 to 200": 3, "200 to 250": 3, "250 to 300": 3, "300 to 350": 2, "350 to 400": 2, "over 400": 4}, "percent_of_heat_by_branch": {"1": 25, "2": 30, "3": 25, "4": 2, "5": 1, "6": 1, "7 to 39": 16}, "modes_that_carry_the_most_heat": [{"branch": 1, "at": "q = (1/9, 0, 0)", "equivalent_wavevectors": 2, "frequency_cm-1": 26, "speed_km_per_s": 3.1, "lifetime_ps": 95, "percent_of_heat": 3.8}, {"branch": 3, "at": "q = (0, 1/9, 0)", "equivalent_wavevectors": 2, "frequency_cm-1": 44, "speed_km_per_s": 5.5, "lifetime_ps": 27, "percent_of_heat": 3.1}, {"branch": 3, "at": "q = (1/9, −1/9, 0)", "equivalent_wavevectors": 2, "frequency_cm-1": 43, "speed_km_per_s": 5.2, "lifetime_ps": 26, "percent_of_heat": 2.8}, {"branch": 1, "at": "q = (0, 1/9, −1/7)", "equivalent_wavevectors": 2, "frequency_cm-1": 28, "speed_km_per_s": 2.9, "lifetime_ps": 48, "percent_of_heat": 1.7}, {"branch": 2, "at": "q = (1/9, 0, 0)", "equivalent_wavevectors": 2, "frequency_cm-1": 27, "speed_km_per_s": 3.0, "lifetime_ps": 44, "percent_of_heat": 1.7}, {"branch": 3, "at": "q = (1/9, 0, 0)", "equivalent_wavevectors": 2, "frequency_cm-1": 48, "speed_km_per_s": 5.4, "lifetime_ps": 14, "percent_of_heat": 1.7}, {"branch": 3, "at": "q = (0, 1/9, −1/7)", "equivalent_wavevectors": 2, "frequency_cm-1": 48, "speed_km_per_s": 5.0, "lifetime_ps": 13, "percent_of_heat": 1.4}, {"branch": 3, "at": "q = (0, 0, 1/7)", "equivalent_wavevectors": 2, "frequency_cm-1": 46, "speed_km_per_s": 4.9, "lifetime_ps": 13, "percent_of_heat": 1.4}], "heat_capacity_weighted_anharmonic_linewidth_percent_of_frequency": 2.1, "cubic_forces_at_classical_thermal_displacements_percent_of_harmonic": 15, "four_phonon_percent_of_heat_carrying_phonons_scattering": 7, "tunnelling_percent_of_conductivity": 7}, "structure": {"cell": {"a": 4.924, "b": 5.623, "c": 5.865, "alpha": 108.88, "beta": 91.54, "gamma": 115.61}, "sites": [["Li", "2i", 0.4692, 0.9301, 0.2549], ["Co", "1a", 0, 0, 0], ["W", "2i", 0.2366, 0.4657, 0.6658], ["O", "2i", 0.0137, 0.7522, 0.1922], ["O", "2i", 0.0507, 0.7215, 0.6663], ["O", "2i", 0.4571, 0.2769, 0.5432], ["O", "2i", 0.4697, 0.2414, 0.0781]], "relaxed_in": "r²SCAN+U (U = 2.3 eV on Co and 3 eV on W)", "starting_structure": "a measured one from the Crystallography Open Database"}, "ground_state": {"method": "r²SCAN+U", "program": "dft", "energy_above_hull_meV_per_atom": 0, "magnetic_order": "antiferromagnetic"}, "notes_on_the_results": {"notes": ["The direction of the lowest principal value lies 26° from the normal to a and b.", "The conductivity would be 7% higher without four-phonon scattering, and unchanged in the relaxation-time approximation.", "Our own correction for the longest sound waves, which phono3py's mesh samples poorly, gives 13% of the conductivity.", "The grains' walls are taken to scatter every phonon. The conductivity in grains includes 0.38 W/(m K) of tunnelling, which was calculated again with the walls' scattering added to the modes' widths. The values by axis within one grain include tunnelling.", "Tunnelling isn't calculated again for the mean values without four-phonon scattering and with one isotope of each element, but is held at 0.37 W/(m K).", "By the fitted force constants, the lowest optical mode at Γ is 111 cm⁻¹, with 88% of its kinetic energy on W; and the lowest mode of the waves that double the cell, at q = (0, 1/2, 0), is 68 cm⁻¹, with 79% of its kinetic energy on W and 20% on O. A mode can be low because its atoms are heavy, so these shares needn't show which atom is held most loosely.", "A separate calculation of its harmonic spectrum, by frozen waves, found no imaginary mode at its own wavevectors."]}, "run_times": {"this_property": ["Drawing of randomly displaced supercells: 3 s on 4 vCPUs (AMD EPYC).", "r²SCAN+U single point, 74 runs (spin-polarised): from 26 s (78 atoms, 6 k-points) to 2.4 min (130 atoms, 2×2×2 k-mesh) on 16 vCPUs (AMD EPYC), summing to 72 min.", "PBEsol+U single point, 3 runs (26 atoms, spin-polarised): from 8 s (36 k-points) to 22 s (160 k-points) on 16 vCPUs (AMD EPYC), summing to 40 s.", "PBEsol+U search for the lowest filling of the orbitals (26 atoms, 12 k-points, spin-polarised, light settings): 40 s on 4 vCPUs (AMD EPYC).", "PBEsol+U relaxation (26 atoms, 36 k-points, spin-polarised, 7 steps): 17 s on 16 vCPUs (AMD EPYC).", "PBEsol+U single point with band energies, 2 runs (26 atoms, 160 k-points, spin-polarised): 22 s (bands at 22 k-points) and 34 s (bands at 143 k-points) on 16 vCPUs (AMD EPYC).", "PBEsol+U DFPT permittivity and Born charges with their ground state (26 atoms, 60 k-points, further k-points of its own for the field's response, spin-polarised): 2.4 min on 16 vCPUs (AMD EPYC).", "phono3py and FourPhonon, phonon Boltzmann transport with three-phonon scattering and randomly sampled four-phonon processes, after a fit of force constants to given forces (13 atoms, 567 three-phonon q-points): 7.5 min on 16 vCPUs (Intel Xeon).", "Together these used 22 vCPU-hours."]}}